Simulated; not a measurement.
{"formula": "MgIn9Ga2", "space_group": "P4/mmm", "property": "optical response and colour of a metal", "method": {"name": "r²SCAN", "program": "dft", "known_error": "In our tests on 21 metals, its reflectance near 633 nm missed the measured one by 4 percentage points in the median, but by 19 to 28 in copper, TiN and AuAl₂, and in an earlier test by 38 in VN."}, "notes": ["The spectrum is that of independent particles, without local fields or spin–orbit coupling. The free electrons' damping isn't calculated, but taken as 0.1 eV. The transitions between bands are smeared by 0.1 eV, and their lifetimes, which would smooth peaks and dips, are left out.", "A reflectance is a flat surface's at normal incidence, and the colour is that of its mirror reflection in daylight. They and ε are means over polarisations. The film is free-standing and has that mean ε, and the sunlight is AM1.5G. The sphere is far smaller than the wavelength, and a value for a range is a mean over photon energy.", "The lowest plasmon is taken as the first energy at which ε₁ rises through zero with an ε₂ under 2, or under 5 if that zero is sharp. The strongest peak of energy loss can lie far higher. Over 8 eV ε₁ often grazes zero, so the plasmon can be many eV wide, and another zero could have counted. Its energy hasn't been tested against measurement."], "structure": {"cell": {"a": 4.579, "c": 13.912}, "sites": [["Mg", "1a", 0, 0, 0], ["In", "1c", 0.5, 0.5, 0], ["In", "2e", 0, 0.5, 0.5], ["In", "2h", 0.5, 0.5, 0.3317], ["In", "4i", 0, 0.5, 0.1668], ["Ga", "2g", 0, 0, 0.3348]], "relaxed_in": "r²SCAN", "starting_structure": "a calculated one from the Alexandria database"}, "values": {"unscreened_plasma_energy_of_free_electrons_eV": 7.92, "least_unscreened_plasma_energy_over_polarisations_eV": 7.17, "polarisation_of_plasmon_and_onset": "across c", "lowest_plasmon_eV": 11.48, "interband_onset_eV": null, "reflectance_percent": {"450 nm": 91, "550 nm": 90, "633 nm": 90, "650 nm": 90}, "permittivity_at_633_nm": {"ε1": -44, "ε2": 17}, "interband_ε2": {"0.5 eV": 241, "0.75 eV": 116, "1 eV": 65, "1.25 eV": 52, "1.5 eV": 33, "2 eV": 15, "3 eV": 4.3, "5 eV": 0.94}, "plasmonic_quality_−ε1/ε2_at_633_nm": 2.5, "colour_CIELAB": {"L*": 96, "a*": 0, "b*": 0, "C*": 0}, "sunlight_absorbed_by_an_opaque_piece_percent": 10, "daylight_through_a_10_nm_film_percent": 13, "width_of_hyperbolic_range_eV": 0.0, "absorption_of_a_small_sphere_in_water_um2_per_um3": {"400 to 700 nm": 3.2, "700 to 1350 nm": 0.9}, "mean_interband_ε2_from_800_to_2500_nm": 87}, "ground_state": {"method": "r²SCAN", "program": "dft", "energy_above_hull_meV_per_atom": 71, "magnetic_order": "none"}, "notes_on_the_results": {"notes": ["The free electrons' plasma energy is 7.92 eV (8.3 across c and 7.2 along c). The plasmon is given for light polarised across c, where the crystal conducts best. With the transitions between bands, the lowest plasmon lies at 11.48 eV, where that polarisation's ε₁ rises through zero and ε₂, with the free electrons' part, is 0.06.", "For light polarised across c, the ε₂ of the transitions between bands is already over 1 at 0.3 eV, the lowest energy that is looked at, so no onset is given. A clear window, in which it stays under 1 just above the plasmon, is looked for only where the plasmon lies under 5 eV.", "The absorption of a small sphere of it in water has no strong, clear peak between 0.5 and 5 eV, but rises to 61 μm² per μm³ by 5 eV. The sphere's plasmon needs ε₁ near −3.5 and a small ε₂."]}, "run_times": {"this_property": ["r²SCAN single point with independent-particle optics (12 atoms, 196 k-points, 98-point k-mesh for the optics, 162 bands, k·p interpolation between the k-points): 2.4 min on 4 vCPUs (Intel Xeon)."]}}